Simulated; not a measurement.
{"molecule": "Mo(NtBu)H", "what": "How (tert-butylimido)hydridomolybdenum ionises, takes up an electron and breaks into ions, in the gas", "formula": "C4H10MoN", "ligands": {"NtBu": "tert-butylimido"}, "about": "Each species is calculated as one molecule in vacuum, in its lowest form found. Molecules are chosen to fill series, and some have never been made.", "series": ["The ions of M(NtBu)H, in the gas", "The ions of Mo(NtBu)X, in the gas", "The ions of Mo(NtBu)ₙH, in the gas", "The ions of Mo(NtBu)Hₙ, in the gas", "Ions by the loss of NtBu from M(NtBu)H, in the gas", "Ions by the loss of NtBu from Mo(NtBu)X, in the gas", "Ions by the loss of NtBu from Mo(NtBu)Hₙ, in the gas", "Ions by the loss of H from M(NtBu)H, in the gas", "Ions by the loss of X from Mo(NtBu)X, in the gas", "Ions by the loss of H from Mo(NtBu)ₙH, in the gas"], "method": {"program": "PySCF 2.15.1, with density fitting. Our own code converges most of its orbitals, by direct minimisation, moves the atoms, and does some of its sums in a faster order.", "structures": "Relaxed in ωB97X-D3(BJ) and def2-TZVP (def2-SVP on C and H past 12 atoms), with core potentials beyond Kr, and with diffuse s and p functions for an anion. Differences of its forces gave the harmonic vibrations. Hirshfeld's charges and spins rest on spherical, spin-restricted Hartree–Fock atoms in their ground configurations, with fractional fillings.", "search": "A neutral's shapes, conformers and spins were searched with the learned potential OrbMol-v2, and then with DFT. Each ion was relaxed in its likely spins, first in def2-SVP, from the neutral's structure, from forms that the potential proposed and, with up to 8 atoms, from stretched and bent ones. It's the lowest form that any start reached, even if its bonds changed. Other isomers weren't searched for, and may lie lower.", "energies": "Differences of single points on those structures, with all electrons and scalar relativity (X2C), in x2c-TZVPPall with diffuse s, p and d functions (on H, x2c-TZVPall with a diffuse s). Each electronic state is the lowest found in ωB97X-D3(BJ), and the other methods start from it. Open shells are unrestricted, and so is a singlet where that was found to lower it. The main method is ωB97M-V, whose VV10 term is added after convergence, and B2GP-PLYP is a double hybrid. Each species has the spin that is lowest in ωB97M-V, unless all three other functionals put another lower. PBE0, and r²SCAN more so, tend to spread a hole or an extra electron too widely, which makes such ions too stable. An anion counts only if it holds its electron, in ωB97M-V and at its own structure, since the energy of one that doesn't depends on the basis.", "CCSD(T)": "On BHandHLYP's determinant of the same state, in x2c-QZVPPall with diffuse s to f functions (on H, x2c-TZVPPall with diffuse s and p). The empty orbitals are cut to the natural ones with fillings over about 10⁻⁴, and MP2 adds the rest. The valence is correlated, with the outer core of groups 1 to 12 and the filled d shell of groups 13 and 14. It isn't extrapolated to a complete basis.", "shared_terms": "Every method's value includes the same spin–orbit shift, from two-component X2C with Boettger's screening, in a split-valence basis, with 30% exact and 70% non-collinear Slater exchange, whose spin part is scaled where a transition metal's spin would otherwise change. In tests that scaling itself lowered a state by up to 0.14 eV (2% of an ionisation energy), and which states had it isn't recorded. The shift can also miss much of a degenerate level's lowering, which matters most in small radicals of heavy metals. Adiabatic values and thresholds are for 0 K, with the same unscaled zero-point energies. Vertical ones have none. An affinity is positive where the anion lies below the neutral."}, "checks_against_measurements": ["On 24 measured vertical ionisation energies of transition metals' compounds (d⁰ and d¹⁰ halides and oxides, metallocenes and two carbonyls), ωB97M-V is off by a mean of 0.22 eV (2.3%), which passes the limit of 5% that was set beforehand, as do its trends. It had no case like this one, so this counts as unchecked.", "On 23 measured adiabatic ionisation energies of transition metals' compounds (small oxides, carbonyls, Cp compounds and three monofluorides), ωB97M-V is off by a mean of 0.22 eV (2.9%), which passes the limit of 5% that was set beforehand, as do its trends. It had no case like this one, so this counts as unchecked.", "On 36 measured adiabatic electron affinities of transition metals' compounds (mostly oxides and carbonyls, with only two halides), ωB97M-V is off by a mean of 0.20 eV (9.8%), which passes the limit of 12% that was set beforehand, as do its trends. It had no case like this one, so this counts as unchecked.", "On 14 measured vertical detachment energies (two thirds of them of metal halides' closed-shell anions), ωB97M-V is off by a mean of 0.13 eV (2.7%), but that is too few to judge. It gave no value for 1 more. Its mean signed error is -2.0%, and its largest is 0.22 eV. Its differences between related molecules are 17% off, and 5 of the 5 that are clearly not zero have the right sign. The other methods' mean errors are PBE0-D3(BJ) 11.1% on 14, r²SCAN-D4 15.0% on 14, B2GP-PLYP-D3(BJ) 5.4% on 14, CCSD(T) 1.2% on 14.", "On 16 measured thresholds of dissociative ionisation (of halomethanes, three hydrides and three carbonyls), ωB97M-V is off by a mean of 0.25 eV (2.1%), which passes the limit of 3% that was set beforehand, as do its trends. It had no case like this one, so this counts as unchecked.", "Vertical affinities and the other thresholds have no check of their own."], "check_of_the_search": "120 of these molecules, of up to 25 atoms, were drawn at random and calculated again from other starts, with twice the search. Of 63 main-group ones, 59 kept their ionisation energies and adiabatic affinity within 0.05 eV (about 0.5% of an ionisation energy), and in 1 a value changed by over 0.2 eV or only one search found the ion. Of 57 with a transition metal, 54 kept their ionisation energies and adiabatic affinity within 0.05 eV (about 0.5% of an ionisation energy), and in none a value changed by over 0.2 eV or only one search found the ion.", "check_in_a_second_code": "Psi4 1.11 repeated ωB97M-V's single points for 56 small molecules drawn at random, from its own first guess and with no search for the electronic state. Of 99 adiabatic ionisation energies and affinities, 88 agree within 0.02 eV (about 0.2% of an ionisation energy, or 1% of an affinity), and 9 differ by over 0.1 eV. In 8 of those Psi4's total energies are the higher, as they would be if it stopped in a higher state. The median difference is 0.3 meV. ", "doubts": ["Some of these results are doubtful; see the notes after them."], "ionisation": {"vertical_ionisation_energy": {"eV": {"ωB97M-V": 7.42, "PBE0-D3(BJ)": 7.47, "r²SCAN-D4": 7.52, "B2GP-PLYP-D3(BJ)": 7.56, "CCSD(T)": 7.49}, "agreement": "They agree on its sign, and span 0.14 eV (2% of ωB97M-V's).", "of_which_eV": {"spin–orbit": 0.0}}, "adiabatic_ionisation_energy": {"eV": {"ωB97M-V": 6.51, "PBE0-D3(BJ)": 6.47, "r²SCAN-D4": 6.46, "B2GP-PLYP-D3(BJ)": 6.44, "CCSD(T)": 6.46}, "agreement": "They agree on its sign, and span 0.07 eV (1% of ωB97M-V's).", "of_which_eV": {"zero-point": 0.04, "spin–orbit": 0.0}}, "the_ion's_relaxation_from_the_neutral's_structure_in_ωB97M-V_eV": -0.95, "the_orbital_that_is_emptied_in_ωB97M-V": {"percent_on": {"Mo 4d": 48, "Mo 5s": 34, "N 2p": 8, "beyond the free atoms' filled and partly filled shells": 5}, "rms_radius_Å": 1.6, "without_that_electron_it_is_a": "triplet"}}, "attachment": {"vertical_electron_affinity": {"eV": {"ωB97M-V": 0.83, "PBE0-D3(BJ)": 0.59, "r²SCAN-D4": 0.57, "B2GP-PLYP-D3(BJ)": 0.7, "CCSD(T)": 0.84}, "agreement": "They agree on its sign, and span 0.27 eV (33% of ωB97M-V's).", "of_which_eV": {"spin–orbit": 0.02}}, "adiabatic_electron_affinity": {"eV": {"ωB97M-V": 0.91, "PBE0-D3(BJ)": 0.64, "r²SCAN-D4": 0.6, "B2GP-PLYP-D3(BJ)": 0.81, "CCSD(T)": 0.93}, "agreement": "They agree on its sign, and span 0.33 eV (36% of ωB97M-V's).", "of_which_eV": {"zero-point": 0.03, "spin–orbit": 0.02}}, "anion's_vertical_detachment_energy": {"eV": {"ωB97M-V": 0.94, "PBE0-D3(BJ)": 0.66, "r²SCAN-D4": 0.62, "B2GP-PLYP-D3(BJ)": 0.86, "CCSD(T)": 0.93}, "agreement": "They agree on its sign, and span 0.32 eV (34% of ωB97M-V's).", "of_which_eV": {"spin–orbit": 0.01}}, "the_ion's_relaxation_from_the_neutral's_structure_in_ωB97M-V_eV": -0.04, "the_extra_electron's_orbital_in_the_relaxed_anion_in_ωB97M-V": {"percent_on": {"Mo 5s": 57, "Mo 4d": 37}, "rms_radius_Å": 2.1, "without_that_electron_it_is_a": "quartet"}}, "breaking": {"a_threshold_is": "The least energy that an electron has to bring, for two parts at rest in their lowest forms. An ion can appear later than that, since no barrier or rate of breaking is calculated, and attachment happens only at the molecule's resonances, which aren't calculated either. A negative threshold means that the step gives out energy. To break a bond into neutrals or an ion pair, an electron usually has to excite the molecule first, which can take several eV more than the energy given. Only the breaks that are listed were calculated, and another, such as one within a ligand or the loss of H2 or HX, may need less.", "breaks": [{"parts": [{"species": "MoH", "name": "molybdenum monohydride", "spins": {"MoH": "sextet", "MoH⁺": "quintet", "MoH⁻": "quintet"}, "in_ωB97M-V_eV": {"adiabatic ionisation energy": 7.48, "adiabatic electron affinity": 0.53}}, {"species": "NtBu", "name": "tert-butylnitrene", "spins": {"NtBu": "triplet", "NtBu⁺": "doublet", "NtBu⁻": "doublet"}, "in_ωB97M-V_eV": {"adiabatic ionisation energy, to NtBu⁺ (rearranged)": 6.0, "adiabatic electron affinity": 0.28}, "notes": ["NtBu⁺ has 1 stretched or broken C–C bond (2.60 Å) and 1 new C–N contact at a bonding distance (1.42 Å)."]}], "thresholds": [{"bond dissociation energy at 0 K": "Mo(NtBu)H → MoH + NtBu", "eV": {"ωB97M-V": 3.98, "PBE0-D3(BJ)": 3.88, "r²SCAN-D4": 3.94, "B2GP-PLYP-D3(BJ)": 4.32, "CCSD(T)": 4.33}, "agreement": "They agree on its sign, and span 0.45 eV (11% of ωB97M-V's).", "of_which_eV": {"zero-point": -0.13, "spin–orbit": 0.0}}, {"dissociative ionisation": "e⁻ + Mo(NtBu)H → MoH⁺ + NtBu + 2 e⁻", "eV": {"ωB97M-V": 11.46, "PBE0-D3(BJ)": 11.6, "r²SCAN-D4": 11.85, "B2GP-PLYP-D3(BJ)": 11.88, "CCSD(T)": 11.98}, "agreement": "They agree on its sign, and span 0.52 eV (5% of ωB97M-V's).", "of_which_eV": {"zero-point": -0.11, "spin–orbit": 0.0}, "dissociation_energy_of_Mo(NtBu)H⁺_into_these_in_ωB97M-V_eV": 4.95}, {"dissociative ionisation": "e⁻ + Mo(NtBu)H → MoH + NtBu⁺ (rearranged) + 2 e⁻", "eV": {"ωB97M-V": 9.98, "PBE0-D3(BJ)": 9.81, "r²SCAN-D4": 9.84, "B2GP-PLYP-D3(BJ)": 10.33, "CCSD(T)": 10.48}, "agreement": "They agree on its sign, and span 0.67 eV (7% of ωB97M-V's).", "of_which_eV": {"zero-point": -0.12, "spin–orbit": 0.0}, "dissociation_energy_of_Mo(NtBu)H⁺_into_these_in_ωB97M-V_eV": 3.47}, {"dissociative attachment": "e⁻ + Mo(NtBu)H → MoH⁻ + NtBu", "eV": {"ωB97M-V": 3.45, "PBE0-D3(BJ)": 3.53, "r²SCAN-D4": 3.58, "B2GP-PLYP-D3(BJ)": 3.91, "CCSD(T)": 3.76}, "agreement": "They agree on its sign, and span 0.46 eV (13% of ωB97M-V's).", "of_which_eV": {"zero-point": -0.14, "spin–orbit": 0.0}, "dissociation_energy_of_Mo(NtBu)H⁻_into_these_in_ωB97M-V_eV": 4.35}, {"dissociative attachment": "e⁻ + Mo(NtBu)H → MoH + NtBu⁻", "eV": {"ωB97M-V": 3.7, "PBE0-D3(BJ)": 3.68, "r²SCAN-D4": 3.65, "B2GP-PLYP-D3(BJ)": 4.08, "CCSD(T)": 4.0}, "agreement": "They agree on its sign, and span 0.43 eV (12% of ωB97M-V's).", "of_which_eV": {"zero-point": -0.21, "spin–orbit": 0.0}, "dissociation_energy_of_Mo(NtBu)H⁻_into_these_in_ωB97M-V_eV": 4.61}, {"ion pair": "e⁻ + Mo(NtBu)H → MoH⁻ + NtBu⁺ (rearranged) + e⁻", "eV": {"ωB97M-V": 9.45, "PBE0-D3(BJ)": 9.45, "r²SCAN-D4": 9.48, "B2GP-PLYP-D3(BJ)": 9.92, "CCSD(T)": 9.91}, "agreement": "They agree on its sign, and span 0.47 eV (5% of ωB97M-V's).", "of_which_eV": {"zero-point": -0.14, "spin–orbit": 0.0}}]}, {"parts": [{"species": "Mo(NtBu)", "name": "(tert-butylimido)molybdenum", "spins": {"Mo(NtBu)": "triplet", "Mo(NtBu)⁺": "quartet", "Mo(NtBu)⁻": "quartet"}, "in_ωB97M-V_eV": {"adiabatic ionisation energy": 5.99, "adiabatic electron affinity": 0.8}}, {"species": "H", "name": "hydrogen atom", "spins": {"H": "doublet", "H⁺": "singlet", "H⁻": "singlet"}, "in_ωB97M-V_eV": {"adiabatic ionisation energy": 13.45, "adiabatic electron affinity": 0.76}}], "thresholds": [{"bond dissociation energy at 0 K": "Mo(NtBu)H → Mo(NtBu) + H", "eV": {"ωB97M-V": 3.01, "PBE0-D3(BJ)": 3.18, "r²SCAN-D4": 3.37, "B2GP-PLYP-D3(BJ)": 2.91, "CCSD(T)": 2.9}, "agreement": "They agree on its sign, and span 0.47 eV (16% of ωB97M-V's).", "of_which_eV": {"zero-point": -0.14, "spin–orbit": -0.01}}, {"dissociative ionisation": "e⁻ + Mo(NtBu)H → Mo(NtBu)⁺ + H + 2 e⁻", "eV": {"ωB97M-V": 9.0, "PBE0-D3(BJ)": 8.83, "r²SCAN-D4": 8.89, "B2GP-PLYP-D3(BJ)": 8.92, "CCSD(T)": 8.94}, "agreement": "They agree on its sign, and span 0.17 eV (2% of ωB97M-V's).", "of_which_eV": {"zero-point": -0.14, "spin–orbit": 0.0}, "dissociation_energy_of_Mo(NtBu)H⁺_into_these_in_ωB97M-V_eV": 2.49}, {"dissociative ionisation": "e⁻ + Mo(NtBu)H → Mo(NtBu) + H⁺ + 2 e⁻", "eV": {"ωB97M-V": 16.46, "PBE0-D3(BJ)": 16.81, "r²SCAN-D4": 16.98, "B2GP-PLYP-D3(BJ)": 16.49, "CCSD(T)": 16.5}, "agreement": "They agree on its sign, and span 0.52 eV (3% of ωB97M-V's).", "of_which_eV": {"zero-point": -0.14, "spin–orbit": -0.01}, "dissociation_energy_of_Mo(NtBu)H⁺_into_these_in_ωB97M-V_eV": 9.95}, {"dissociative attachment": "e⁻ + Mo(NtBu)H → Mo(NtBu)⁻ + H", "eV": {"ωB97M-V": 2.21, "PBE0-D3(BJ)": 2.32, "r²SCAN-D4": 2.35, "B2GP-PLYP-D3(BJ)": 2.29, "CCSD(T)": 2.13}, "agreement": "They agree on its sign, and span 0.22 eV (10% of ωB97M-V's).", "of_which_eV": {"zero-point": -0.18, "spin–orbit": -0.01}, "dissociation_energy_of_Mo(NtBu)H⁻_into_these_in_ωB97M-V_eV": 3.12}, {"dissociative attachment": "e⁻ + Mo(NtBu)H → Mo(NtBu) + H⁻", "eV": {"ωB97M-V": 2.25, "PBE0-D3(BJ)": 2.59, "r²SCAN-D4": 2.69, "B2GP-PLYP-D3(BJ)": 2.4, "CCSD(T)": 2.17}, "agreement": "They agree on its sign, and span 0.52 eV (23% of ωB97M-V's).", "of_which_eV": {"zero-point": -0.14, "spin–orbit": -0.01}, "dissociation_energy_of_Mo(NtBu)H⁻_into_these_in_ωB97M-V_eV": 3.15}, {"ion pair": "e⁻ + Mo(NtBu)H → Mo(NtBu)⁺ + H⁻ + e⁻", "eV": {"ωB97M-V": 8.24, "PBE0-D3(BJ)": 8.25, "r²SCAN-D4": 8.21, "B2GP-PLYP-D3(BJ)": 8.41, "CCSD(T)": 8.21}, "agreement": "They agree on its sign, and span 0.20 eV (2% of ωB97M-V's).", "of_which_eV": {"zero-point": -0.14, "spin–orbit": 0.0}}]}], "notes": ["In ωB97M-V the lowest dissociative ionisation here is e⁻ + Mo(NtBu)H → Mo(NtBu)⁺ + H + 2 e⁻, at 9.00 eV. It's the lowest in the other methods too.", "In ωB97M-V the lowest dissociative attachment here is e⁻ + Mo(NtBu)H → Mo(NtBu)⁻ + H, at 2.21 eV. It's the lowest in the other methods too."]}, "structures": [{"species": "Mo(NtBu)H", "spin": "quartet", "⟨S²⟩_in_ωB97M-V": 3.8, "spins_relaxed": ["doublet", "quartet"], "starts_relaxed": {"by the learned potential": 66, "by DFT": 5}, "in_ωB97X-D3(BJ)": {"parts": [{"part": "Mo", "count": 1, "Hirshfeld_charge_e": 0.42, "Hirshfeld_spin": 3.04}, {"part": "NtBu", "count": 1, "distances_Å": {"Mo–N": 1.717}, "Hirshfeld_charge_e": -0.2, "Hirshfeld_spin": -0.07}, {"part": "H", "count": 1, "distances_Å": {"Mo–H": 1.789}, "Hirshfeld_charge_e": -0.22, "Hirshfeld_spin": 0.03}], "angles_degrees": {"H–Mo–N": [130]}, "zero_point_energy_eV": 3.592, "atoms_Å": "Mo 0.000 0.000 0.000; C 1.688 2.093 -2.288; C 0.289 1.562 -2.629; C -0.711 2.718 -2.756; C 0.324 0.737 -3.922; N -0.180 0.690 -1.561; H 1.664 2.663 -1.347; H 2.061 2.753 -3.088; H 2.396 1.258 -2.166; H -0.412 3.397 -3.570; H -0.753 3.295 -1.819; H -1.720 2.334 -2.971; H -0.676 0.337 -4.151; H 1.020 -0.110 -3.819; H 0.656 1.361 -4.767; H 1.290 0.242 1.215"}}, {"species": "Mo(NtBu)H⁺", "spin": "triplet", "⟨S²⟩_in_ωB97M-V": 2.05, "spins_relaxed": ["singlet", "triplet", "quintet"], "electronic_energies_of_other_low_spins_over_this_one_eV": {"singlet": {"ωB97M-V": 0.35, "PBE0-D3(BJ)": 0.37, "r²SCAN-D4": 0.28, "B2GP-PLYP-D3(BJ)": 0.01, "note": "This is a mixture of spins (⟨S²⟩ is 0.93 in ωB97M-V), so the pure singlet's gap may differ much. It's probably about twice as large."}}, "starts_relaxed": {"by the learned potential": 52, "by DFT": 7}, "in_ωB97X-D3(BJ)": {"parts": [{"part": "Mo", "count": 1, "Hirshfeld_charge_e": 0.9, "Hirshfeld_spin": 2.15}, {"part": "NtBu", "count": 1, "distances_Å": {"Mo–N": 1.652}, "Hirshfeld_charge_e": 0.18, "Hirshfeld_spin": -0.16}, {"part": "H", "count": 1, "distances_Å": {"Mo–H": 1.676}, "Hirshfeld_charge_e": -0.08, "Hirshfeld_spin": 0.01}], "angles_degrees": {"H–Mo–N": [92]}, "zero_point_energy_eV": 3.628, "atoms_Å": "Mo 0.000 0.000 0.000; C 2.085 2.385 -2.136; C 0.643 1.919 -2.367; C -0.359 3.073 -2.249; C 0.490 1.155 -3.687; N 0.329 0.978 -1.290; H 2.186 2.885 -1.161; H 2.356 3.104 -2.924; H 2.788 1.540 -2.183; H -0.147 3.808 -3.041; H -0.267 3.577 -1.276; H -1.392 2.717 -2.377; H -0.540 0.791 -3.819; H 1.186 0.305 -3.738; H 0.720 1.837 -4.519; H 0.344 1.229 1.087"}}, {"species": "Mo(NtBu)H⁻", "spin": "triplet", "⟨S²⟩_in_ωB97M-V": 2.06, "spins_relaxed": ["singlet", "triplet", "quintet"], "electronic_energies_of_other_low_spins_over_this_one_eV": {"quintet": {"ωB97M-V": 0.22, "PBE0-D3(BJ)": -0.03, "r²SCAN-D4": -0.15, "B2GP-PLYP-D3(BJ)": 0.2}, "singlet": {"ωB97M-V": 0.41, "PBE0-D3(BJ)": 0.31, "r²SCAN-D4": 0.13, "B2GP-PLYP-D3(BJ)": 0.2, "note": "This is a mixture of spins (⟨S²⟩ is 1.00 in ωB97M-V), so the pure singlet's gap may differ much. It's probably about twice as large."}}, "starts_relaxed": {"by the learned potential": 52, "by DFT": 7}, "in_ωB97X-D3(BJ)": {"parts": [{"part": "Mo", "count": 1, "Hirshfeld_charge_e": -0.18, "Hirshfeld_spin": 2.08}, {"part": "NtBu", "count": 1, "distances_Å": {"Mo–N": 1.74}, "Hirshfeld_charge_e": -0.53, "Hirshfeld_spin": -0.09}, {"part": "H", "count": 1, "distances_Å": {"Mo–H": 1.831}, "Hirshfeld_charge_e": -0.28, "Hirshfeld_spin": 0.01}], "angles_degrees": {"H–Mo–N": [140]}, "zero_point_energy_eV": 3.56, "atoms_Å": "Mo 0.000 0.000 0.000; C -0.865 3.762 1.072; C -0.443 3.060 -0.228; C -1.352 3.507 -1.383; C 1.020 3.399 -0.553; N -0.595 1.634 -0.050; H -0.228 3.419 1.903; H -1.906 3.500 1.318; H -0.782 4.861 0.986; H -2.398 3.243 -1.160; H -1.286 4.597 -1.554; H -1.064 2.982 -2.307; H 1.330 2.872 -1.470; H 1.166 4.486 -0.695; H 1.674 3.053 0.264; H 1.556 -0.943 -0.209"}}], "notes_on_the_results": {"doubts": ["ωB97M-V is 0.51 eV from CCSD(T) for e⁻ + Mo(NtBu)H → MoH⁺ + NtBu + 2 e⁻ (and over 0.35 eV for 2 more thresholds), so the main value is unsure.", "CCSD(T) is unsure, since its triples move it by 0.70 eV for e⁻ + Mo(NtBu)H → MoH⁺ + NtBu + 2 e⁻ (and over 0.6 eV for 1 more threshold).", "In the reference determinant of B2GP-PLYP-D3(BJ), Mo(NtBu)H⁺ is a mixture of spins (⟨S²⟩ is 2.32, against 2.00 for a pure triplet), which makes B2GP-PLYP-D3(BJ) less sure.", "The methods disagree on the spin of Mo(NtBu)H⁻: the quintet is lower in PBE0-D3(BJ) and r²SCAN-D4, by up to 0.15 eV. The relaxed Mo(NtBu)H⁻ is taken as the triplet in every method.", "In the reference determinant of B2GP-PLYP-D3(BJ), Mo(NtBu)H⁻ is a mixture of spins (⟨S²⟩ is 2.41, against 2.00 for a pure triplet), which makes B2GP-PLYP-D3(BJ) less sure.", "The methods disagree on the spin of MoH⁻: the septet is lower in PBE0-D3(BJ) and r²SCAN-D4, by up to 0.05 eV. The relaxed MoH⁻ is taken as the quintet in every method.", "In the reference determinant of CCSD(T), MoH⁻ is a mixture of spins (⟨S²⟩ is 6.57, against 6.00 for a pure quintet), which makes CCSD(T) and B2GP-PLYP-D3(BJ) less sure.", "The methods disagree on the spin of Mo(NtBu): the quintet is lower in PBE0-D3(BJ) and r²SCAN-D4, by up to 0.35 eV. The relaxed Mo(NtBu) is taken as the triplet in every method.", "In the reference determinant of CCSD(T), Mo(NtBu) is a mixture of spins (⟨S²⟩ is 2.23, against 2.00 for a pure triplet), which makes CCSD(T) and B2GP-PLYP-D3(BJ) less sure.", "In the reference determinant of B2GP-PLYP-D3(BJ), Mo(NtBu)⁺ is a mixture of spins (⟨S²⟩ is 4.16, against 3.75 for a pure quartet), which makes B2GP-PLYP-D3(BJ) less sure.", "In the reference determinant of B2GP-PLYP-D3(BJ), Mo(NtBu)⁻ is a mixture of spins (⟨S²⟩ is 4.26, against 3.75 for a pure quartet), which makes B2GP-PLYP-D3(BJ) less sure.", "In the reference determinant of CCSD(T), Mo(NtBu)H⁺ at the neutral's structure is a mixture of spins (⟨S²⟩ is 2.19, against 2.00 for a pure triplet), which makes CCSD(T) and B2GP-PLYP-D3(BJ) less sure.", "In the reference determinant of CCSD(T), Mo(NtBu)H⁻ at the neutral's structure is a mixture of spins (⟨S²⟩ is 2.19, against 2.00 for a pure triplet), which makes CCSD(T) and B2GP-PLYP-D3(BJ) less sure."]}, "run_times": ["search over shapes, conformers and spins, with the learned potential OrbMol-v2, 4 runs (2 to 16 atoms): 13 to 59 s each on 4 vCPUs (AMD EPYC, Intel Xeon).", "ωB97X-D3(BJ) relaxations of a neutral species, with its vibrations, and its single points in four functionals and with spin–orbit coupling, and its ions at that structure, its Hartree–Fock orbitals and its dipole in small fields, in PySCF, 2 runs (15 to 16 atoms): 1,207 to 1,459 s each on 8 vCPUs (AMD EPYC, Intel Xeon).", "CCSD(T) in a quadruple-zeta basis, in PySCF, 12 runs (15 to 16 atoms): 3,262 to 8,717 s each on 16 vCPUs (AMD EPYC, Intel Xeon).", "search over the ions' shapes, conformers and spins, with the learned potential OrbMol-v2, 3 runs (14 to 16 atoms): 54 to 147 s each on 4 vCPUs (AMD EPYC).", "ωB97X-D3(BJ) relaxations of a cation, with its vibrations, and its single points in four functionals and with spin–orbit coupling, in PySCF, 2 runs (15 to 16 atoms): 643 to 1,084 s each on 8 vCPUs (AMD EPYC).", "ωB97X-D3(BJ) relaxations of an anion, with its vibrations, and its single points in four functionals and with spin–orbit coupling, in PySCF, 2 runs (15 to 16 atoms): 1,260 to 1,524 s each on 8 vCPUs (AMD EPYC).", "ωB97X-D3(BJ) relaxations of a neutral species, with its vibrations, and its single points in four functionals and with spin–orbit coupling, and its ions at that structure, its Hartree–Fock orbitals and its dipole in small fields, in PySCF, 3 runs (1 to 14 atoms): 6 to 732 s each on 4 vCPUs (AMD EPYC).", "CCSD(T) in a quadruple-zeta basis, in PySCF, 6 runs (1 to 2 atoms): 4 to 56 s each on 4 vCPUs (AMD EPYC).", "ωB97X-D3(BJ) relaxations of a cation, with its vibrations, and its single points in four functionals and with spin–orbit coupling, in PySCF, 3 runs (1 to 14 atoms): 4 to 588 s each on 4 vCPUs (AMD EPYC).", "ωB97X-D3(BJ) relaxations of an anion, with its vibrations, and its single points in four functionals and with spin–orbit coupling, in PySCF, 3 runs (1 to 14 atoms): 4 to 656 s each on 4 vCPUs (AMD EPYC).", "CCSD(T) in a quadruple-zeta basis, in PySCF, 6 runs (14 atoms): 559 to 909 s each on 8 vCPUs (AMD EPYC, Intel Xeon)."]}